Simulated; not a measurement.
{"material": "amorphous Mo₇₀Ge₃₀", "nominal_atomic_percent": {"Ge": 30.0, "Mo": 70.0}, "how_its_cells_were_made": "The learned potential PET-MAD-S 1.6 cooled 6 melts of about 100 atoms (starting temperature 1900 to 2100 K) at 15 to 17 K/ps, with its pressure corrected to DFT's, to 45% of their starting temperature, and then to 300 K in a few ps. VASP, in r²SCAN at one k-point, without spin, then relaxed each glass's atoms and volume at 0 K. So fast a quench leaves more disorder than a real glass has, and the composition may really crystallise or unmix.", "cell": "Number 5 of 5. One cell's values scatter about the glass's.", "atoms_in_the_cell": {"Ge": 30, "Mo": 70}, "structure": {"method": "A learned potential's quench, relaxed in r²SCAN by VASP.", "cubic_cell_side_angstrom": 11.637, "positions_angstrom": {"Ge": [[7.21, 0.35, 9.52], [0.76, 6.77, 9.23], [3.65, 1.85, 0.64], [3.46, 9.72, 7.29], [7.74, 7.55, 0.33], [2.66, 6.28, 5.56], [7.93, 1.13, 3.01], [8.25, 3.15, 10.08], [9.53, 10.66, 10.35], [9.02, 2.13, 6.6], [4.45, 2.16, 5.75], [4.26, 10.47, 3.24], [7.49, 6.4, 7.29], [0.8, 1.86, 3.95], [8.7, 4.74, 3.23], [4.34, 9.37, 11.23], [4.16, 6.82, 0.71], [9.33, 9.69, 1.45], [11.18, 1.71, 8.88], [1.55, 3.67, 0.12], [2.05, 2.16, 7.68], [6.13, 7.48, 9.4], [6.71, 4.67, 11.59], [0.37, 8.56, 1.65], [10.36, 1.19, 0.28], [10.49, 7.16, 5.17], [5.38, 2.56, 8.47], [7.59, 10.08, 7.28], [0.84, 9.8, 5.45], [5.8, 8.0, 4.23]], "Mo": [[1.05, 1.42, 1.35], [6.39, 5.86, 2.2], [8.01, 8.25, 5.58], [0.89, 4.05, 9.16], [9.35, 4.86, 5.8], [2.98, 8.61, 2.07], [0.43, 5.48, 6.75], [5.28, 5.04, 9.38], [11.46, 9.36, 9.18], [3.56, 7.68, 9.1], [6.07, 2.27, 11.01], [3.29, 1.28, 3.22], [5.53, 9.95, 8.8], [1.75, 6.0, 1.73], [5.53, 0.01, 1.33], [6.96, 9.81, 11.17], [8.56, 2.91, 1.17], [2.34, 3.66, 2.66], [7.19, 2.91, 4.86], [9.84, 2.59, 4.15], [2.7, 11.02, 0.8], [1.85, 8.2, 11.23], [2.77, 11.58, 5.32], [4.99, 4.76, 6.47], [4.29, 4.34, 0.78], [11.02, 0.33, 5.46], [8.32, 7.52, 3.12], [5.74, 0.66, 4.23], [10.25, 8.02, 11.21], [7.89, 0.27, 0.52], [3.39, 3.01, 9.87], [7.31, 10.07, 3.09], [10.18, 7.03, 7.82], [0.89, 11.36, 7.64], [1.67, 1.13, 10.35], [10.27, 9.48, 3.92], [10.34, 0.23, 2.67], [9.07, 5.47, 0.73], [10.72, 6.55, 2.5], [1.49, 8.11, 7.23], [11.56, 5.8, 11.46], [4.88, 7.32, 6.7], [8.51, 8.52, 9.11], [6.69, 0.89, 7.01], [8.33, 5.95, 9.77], [4.79, 3.81, 3.78], [4.53, 0.23, 10.34], [5.56, 10.16, 5.71], [2.72, 5.64, 10.59], [1.12, 7.66, 3.93], [2.34, 3.65, 5.41], [11.16, 3.71, 1.95], [2.93, 5.4, 7.96], [10.64, 3.46, 10.86], [3.96, 0.53, 7.73], [0.22, 4.78, 4.17], [7.34, 3.87, 7.56], [5.79, 8.48, 1.68], [3.25, 8.83, 4.87], [10.24, 9.5, 6.68], [5.95, 2.49, 1.98], [2.33, 10.32, 9.61], [8.47, 11.42, 5.17], [6.75, 5.61, 4.86], [9.6, 11.59, 7.93], [0.12, 10.6, 0.22], [11.58, 2.85, 6.37], [1.22, 10.74, 3.11], [9.87, 4.21, 8.31], [3.96, 6.25, 3.38]]}}, "density": {"method": "The volume that VASP's r²SCAN gave after the learned potential's quench.", "known_error": "Against 31 measured amorphous metals it was 3% high on average, and its root-mean-square error in a change was 9%.", "g_per_cm3": 9.37}, "resistivity": {"method": "Calculated by the Kubo–Greenwood formula, in r²SCAN without spin, by our plane-wave PAW DFT code, at 500 eV on a shifted 3×3×3 mesh. The formula's delta function is broadened to a half-width of 0.1 eV at 1/e of its height. The conductivity is averaged over the axes. The structure is VASP's relaxed one, with no thermal motion, so the temperature enters only by the Fermi function. Spin–orbit coupling, localisation beyond the cell, and a real sample's impurities, voids and surfaces are left out.", "known_error": "It narrowly missed our bar on 93 measured amorphous metals with under 40% of Mn, Fe and Co. It was about 10% low on average, and the root-mean-square error of the logarithm was 26% (32% among films), against 53% for one constant. By a split made afterwards, the 71 that are based on transition metals give 21% against 28%, with 83% of clearly different pairs in the right order, where our bar is 85%. All ten that measure over 300 µΩ cm came out at 0.4 to 0.7 of that. Only one of the 93 held nitrogen, and none was a boride or phosphide of an early transition metal.", "at_300_k_microohm_cm": 144.0, "at_other_broadenings_microohm_cm": {"0.05 eV": 151.0, "0.2 eV": 146.0, "0.4 eV": 145.0}, "notes_on_the_results": {"cautions": ["Among the checked alloys that were calculated at 100 to 200 µΩ cm, one constant did as well as this method (22%), so a small difference from another such alloy may not be real."]}}, "density_of_states": {"method": "Our sums over the same levels, in r²SCAN without spin, by our plane-wave PAW DFT code, each broadened by exp(−x²/s²) with s = 0.15 eV, and counting both spins.", "known_error": "It wasn't checked against measurements. A measured Sommerfeld coefficient is larger than the bare one, by the electrons' coupling to vibrations and spins.", "at_the_fermi_level_per_ev_and_atom": 0.65}, "run_times": ["r²SCAN ground state and Kubo–Greenwood sums in our DFT code (100 atoms): 276 s on 16 vCPUs (AMD EPYC)."]}